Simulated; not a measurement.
{"formula": "MgTa2Rh3", "space_group": "P4/mmm", "property": "plasma frequency and Fermi velocity", "method": {"name": "r²SCAN", "program": "The DFT code and BoltzTraP2 26.3.1", "known_error": "In our tests on 28 metals, its plasma frequencies missed the measured ones by 13% in the median and were mostly too high, most of all in the magnets Fe and FeSn, at 1.7 and 2.6 times the measured."}, "notes": ["BoltzTraP2 interpolated the bands from 510 irreducible k-points. The sums over the Fermi surface are at 300 K, without spin–orbit coupling. The plasma frequency is Drude's, unscreened. All electrons are taken to have one mean free path λ, which isn't calculated. Correlations that make electrons heavier are left out."], "values": {"plasma_frequency_eV": 4.85, "rms_fermi_velocity_1e5_m_per_s": 4.4, "resistivity_times_mean_free_path_1e-16_ohm_m2": 10.6, "lowest_plasma_frequency_eV": 4.13, "highest_plasma_frequency_eV": 5.18, "resistivity_times_mean_free_path_along_best_axis_1e-16_ohm_m2": 9.02, "resistivity_times_mean_free_path_along_worst_axis_1e-16_ohm_m2": 16.2}, "structure": {"cell": {"a": 2.967, "c": 10.553}, "sites": [["Mg", "1a", 0, 0, 0], ["Ta", "2g", 0, 0, 0.3242], ["Rh", "1d", 0.5, 0.5, 0.5], ["Rh", "2h", 0.5, 0.5, 0.1662]], "relaxed_in": "r²SCAN", "starting_structure": "a calculated one from the Alexandria database"}, "ground_state": {"method": "r²SCAN", "program": "dft", "energy_above_hull_meV_per_atom": 54, "magnetic_order": "none"}, "notes_on_the_results": {"notes": ["The plasma frequency is 5.18 eV in the ab plane and 4.13 along c, with a root mean square of 4.85. On their own k-mesh, these sums have 0.72 states per eV and atom at the Fermi level.", "The resistivity times λ is 9.02 × 10⁻¹⁶ Ω m² in the ab plane and 16.2 along c, with a harmonic mean of 10.6."]}, "run_times": {"this_property": ["r²SCAN single point with band energies, 4 runs (6 atoms, 484 k-points): from 15 s (bands at 84 k-points) to 22 s (bands at 225 k-points) on 4 vCPUs (AMD EPYC), summing to 69 s.", "r²SCAN single point with band energies (6 atoms, 484 k-points, bands at 510 k-points): 7 s on 16 vCPUs (AMD EPYC).", "BoltzTraP2, band interpolation and Boltzmann transport, 3 runs (6 atoms, 9 bands): from 8 s (84 irreducible k-points) to 11 s (510 irreducible k-points) on 4 vCPUs (AMD EPYC), summing to 29 s.", "Together these used 8.4 vCPU-minutes."]}}